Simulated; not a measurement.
{"material": "amorphous SiO₂/largely crystalline HfO₂ with an oxide layer of 75% Lu and 25% Be", "family": "dipole layers between amorphous silica and largely crystalline hafnia", "design": {"dopant": "Lu", "codopant": "Be", "share": 25}, "added_cations_1e14_per_cm2": {"Be": 1.81, "Lu": 5.44}, "method": "Learned potentials made this structure. NEP89 quenched the two films, and PET-MAD relaxed them, and then, with every mass set to 25 u, melted the middle of the stack at 5000 K, held it at 3200 K for 4.5 ps, cooled it to 1400 K in 9 ps and then to 100 K, and relaxed it. r²SCAN at 500 eV (PAW, Γ point, dipole correction) then relaxed it for up to 12 steps, towards 0.12 eV/Å. Atoms tagged 0 stayed where the potentials put them, and those tagged 2 moved as one body. The undoped stacks' and crystalline oxides' values were calculated beforehand in the DFT code, with the same PAW files. A threshold shift is the vacuum step of a blank, which is the same stack with a layer of HfO₂, less this stack's.", "check_against_measurements": "This method missed its check: for six elements, differences between mean shifts were 0.32 V off, where 0.25 was allowed and predicting no change gives 0.44. That supports a large change's direction, and not its size. The other quantities are unchecked. No measured shift was compared for Be. No measured shift was compared for Lu.", "limits": "There is no silicon channel, gate metal or fixed charge, and the layer was put at the interface by hand. The potentials have no explicit long-range electrostatics. PET-MAD's energies favour large dipoles more than r²SCAN's do, so it probably exaggerates differences between layers. The slab's free faces can set its gap. The melt's height is fixed by an assumed volume for each oxide, which the added thickness mostly repeats.", "note": "This is one small glass. Its step scatters from glass to glass by 0.6 to 1.2 V, depending on the layer, so only the mean of many is a prediction. A state's shares are as the DFT code divides it among the atoms, and another division would give other shares.", "zero_of_the_shifts": "The blank only adds HfO₂ to HfO₂, which should shift nothing, yet its vacuum step lies 0.26 ± 0.05 V from that of the stack with no layer, for an unknown cause. So the zero of these shifts is unsure by about that much, and those from the blank were mostly more negative than the measured ones. This layer's mean shift is negative from the blank and positive from the stack with no layer, so the calculation doesn't show which way it moves a threshold.", "threshold_shift_of_all_cells_V": {"mean": -0.246, "standard_error": 0.077, "cells": 128, "mean_from_the_stack_with_no_layer": 0.019}, "r2SCAN": {"vacuum_step_hafnia_less_silica_eV": -1.125, "slab_gap_eV": 4.213, "highest_filled_state_shares": {"O": 0.91, "Si": 0.05, "Hf": 0.0, "Lu": 0.03, "Be": 0.0}, "lowest_empty_state_shares": {"O": 0.43, "Si": 0.01, "Hf": 0.55, "Lu": 0.01, "Be": 0.0}, "threshold_shift_V": -0.375, "largest_force_left_eV_per_angstrom": 0.108, "dopants": {"Be": {"effective_coordination_number": 3.36, "oxygen_bond_angstrom": 1.601, "share_of_its_oxygens_on_Si": 0.43, "share_of_its_oxygens_on_Hf": 0.57}, "Lu": {"effective_coordination_number": 5.31, "oxygen_bond_angstrom": 2.2, "share_of_its_oxygens_on_Si": 0.54, "share_of_its_oxygens_on_Hf": 0.61}}, "Si_O_Si_bridges": 40, "oxygens_on_one_Si": 16, "O_O_bonds": 0}, "structure_from_the_learned_potentials": {"cell_angstrom": [10.5, 10.5, 29.0], "elements": "O Si O O O O Si O O O Si O O O Si O O Si O Si O Si O O O Si O Si Si O Si Si O O O O Si O O O O O Si O O O O O Si Si Si Si O O O O O O O O Si O O Si Si Si O O Si O Si O O Hf O Hf Hf Hf Hf O Hf O Hf Hf O O Hf O Hf O Hf O Hf O O Hf O O O Hf O Hf O O O O O O O O O O Hf O O O O O O O O O O O Hf Hf Hf O Hf O O Hf O O O O Hf O Hf O Hf O O O Lu O O Be Lu Lu O O Lu Lu Be O O O O Lu O O O", "tags": "0101000010011010010001010111010000100011110111101101010110111110100100111122112212211212121122221111122122211221212221111222122111121211122221211111111111111111111", "positions_angstrom": [[2.121, 7.28, 5.415], [6.777, 9.024, 10.045], [10.264, 1.556, 8.15], [5.568, 2.174, 11.918], [2.691, 8.242, 7.904], [8.355, 8.876, 6.969], [4.831, 10.38, 6.298], [0.05, 10.174, 6.189], [7.263, 2.926, 14.502], [6.27, 8.581, 8.537], [0.687, 0.964, 6.926], [3.31, 9.184, 11.7], [1.571, 2.57, 9.971], [10.127, 7.461, 5.786], [0.982, 6.485, 11.432], [0.096, 8.623, 8.201], [5.405, 4.219, 6.564], [4.456, 5.424, 10.116], [1.073, 3.748, 7.754], [0.381, 2.865, 8.909], [3.674, 9.359, 5.72], [9.472, 2.678, 11.534], [3.021, 3.514, 5.891], [2.41, 8.302, 14.745], [0.8, 4.905, 5.431], [5.454, 8.976, 16.128], [1.571, 10.396, 15.807], [4.648, 3.463, 12.336], [0.868, 6.426, 5.998], [4.691, 3.534, 13.946], [1.425, 3.586, 6.179], [3.498, 0.993, 8.521], [4.831, 1.484, 5.824], [4.603, 10.494, 7.891], [6.432, 0.084, 10.355], [6.742, 6.724, 6.807], [9.913, 8.779, 6.739], [4.023, 2.496, 8.123], [3.317, 0.736, 10.053], [3.09, 3.184, 11.96], [6.652, 0.265, 13.038], [9.974, 6.993, 11.71], [6.857, 8.356, 7.051], [3.131, 4.61, 9.76], [1.055, 4.866, 11.269], [9.703, 3.254, 9.987], [5.166, 4.729, 11.431], [1.055, 6.288, 7.617], [2.186, 3.814, 10.784], [8.213, 4.124, 13.921], [1.317, 7.613, 8.507], [3.002, 7.018, 13.914], [0.813, 2.128, 5.776], [0.108, 9.601, 11.606], [2.126, 0.716, 7.668], [4.478, 7.362, 13.149], [0.261, 1.992, 12.254], [6.137, 9.443, 6.055], [8.223, 1.612, 11.405], [1.416, 7.237, 10.062], [4.326, 8.039, 11.593], [8.321, 8.668, 10.392], [3.992, 6.888, 10.541], [5.452, 5.758, 7.178], [6.734, 1.072, 11.6], [3.242, 7.932, 6.386], [4.287, 6.706, 6.571], [5.966, 8.239, 11.307], [4.372, 2.923, 6.58], [5.309, 5.519, 8.784], [9.428, 8.55, 11.632], [9.446, 4.028, 15.011], [4.337, 4.696, 19.951], [9.184, 3.14, 19.391], [2.558, 3.428, 21.564], [4.308, 4.842, 22.05], [5.95, 8.92, 19.487], [0.622, 4.289, 16.205], [4.307, 10.089, 22.064], [6.062, 5.954, 21.77], [10.166, 6.079, 18.662], [9.556, 3.424, 21.568], [0.807, 4.839, 22.05], [2.602, 8.444, 19.497], [1.906, 3.501, 14.905], [2.557, 0.702, 21.768], [9.632, 9.032, 19.447], [4.306, 8.715, 23.535], [0.857, 0.651, 17.748], [7.804, 3.466, 23.523], [3.775, 4.11, 15.882], [2.664, 7.194, 17.777], [9.558, 2.173, 23.152], [2.557, 8.676, 21.58], [4.304, 3.47, 23.521], [0.809, 10.087, 22.064], [2.329, 4.335, 17.334], [4.931, 7.518, 16.474], [0.266, 2.215, 16.539], [1.465, 8.284, 16.595], [2.634, 0.566, 13.58], [7.81, 4.84, 22.054], [0.807, 6.274, 23.581], [0.356, 6.434, 16.736], [4.308, 1.031, 23.58], [6.055, 3.429, 21.566], [6.055, 8.677, 21.58], [5.697, 9.751, 17.599], [7.784, 9.782, 19.899], [0.808, 1.029, 23.582], [0.81, 3.468, 23.521], [7.472, 5.54, 13.9], [2.558, 7.42, 23.159], [0.778, 7.48, 19.539], [7.813, 6.273, 23.584], [9.557, 0.696, 21.773], [6.06, 0.702, 21.77], [10.371, 9.266, 17.501], [9.47, 0.829, 14.74], [5.182, 4.548, 17.293], [0.962, 9.941, 19.922], [9.559, 5.952, 21.766], [9.556, 8.673, 21.579], [4.308, 6.275, 23.579], [5.965, 3.851, 19.018], [7.806, 10.087, 22.066], [6.058, 2.177, 23.151], [0.616, 4.57, 19.866], [4.128, 0.848, 17.879], [9.827, 1.305, 18.89], [4.236, 2.072, 16.274], [2.558, 2.178, 23.15], [2.386, 1.676, 18.511], [2.556, 5.954, 21.765], [7.565, 2.701, 18.2], [4.649, 7.459, 19.178], [8.016, 10.159, 14.372], [7.808, 1.028, 23.586], [9.559, 7.42, 23.159], [0.808, 8.715, 23.535], [6.06, 7.423, 23.161], [4.314, 9.969, 19.896], [7.803, 8.714, 23.537], [8.692, 7.336, 18.908], [0.965, 1.637, 14.394], [8.459, 8.599, 13.007], [6.764, 8.632, 15.146], [4.211, 7.032, 17.719], [8.452, 2.272, 16.239], [2.622, 3.641, 19.367], [7.004, 0.69, 15.748], [9.706, 4.245, 17.78], [6.729, 7.31, 13.431], [5.408, 1.502, 14.556], [2.815, 10.03, 14.763], [4.912, 2.157, 19.05], [7.785, 4.586, 19.923], [3.26, 5.828, 14.917], [2.59, 9.673, 17.883], [1.943, 0.288, 11.546], [8.841, 3.864, 12.446], [1.974, 6.768, 12.686], [4.421, 10.002, 15.359]]}, "structure_after_r2SCAN": {"cell_angstrom": [10.5, 10.5, 29.0], "elements": "O Si O O O O Si O O O Si O O O Si O O Si O Si O Si O O O Si O Si Si O Si Si O O O O Si O O O O O Si O O O O O Si Si Si Si O O O O O O O O Si O O Si Si Si O O Si O Si O O Hf O Hf Hf Hf Hf O Hf O Hf Hf O O Hf O Hf O Hf O Hf O O Hf O O O Hf O Hf O O O O O O O O O O Hf O O O O O O O O O O O Hf Hf Hf O Hf O O Hf O O O O Hf O Hf O Hf O O O Lu O O Be Lu Lu O O Lu Lu Be O O O O Lu O O O", "tags": "0101000010011010010001010111010000100011110111101101010110111110100100111122112212211212121122221111122122211221212221111222122111121211122221211111111111111111111", "positions_angstrom": [[2.121, 7.28, 5.415], [6.735, 9.154, 10.006], [10.264, 1.556, 8.15], [5.506, 2.344, 11.827], [2.691, 8.242, 7.904], [8.355, 8.876, 6.969], [4.831, 10.38, 6.298], [0.05, 10.174, 6.189], [7.238, 3.16, 14.345], [6.27, 8.581, 8.537], [0.687, 0.964, 6.926], [3.157, 9.259, 11.639], [1.562, 2.63, 9.99], [10.127, 7.461, 5.786], [0.89, 6.57, 11.419], [0.096, 8.623, 8.201], [5.405, 4.219, 6.564], [4.386, 5.562, 10.064], [1.073, 3.748, 7.754], [0.381, 2.865, 8.909], [3.674, 9.359, 5.72], [9.367, 2.871, 11.423], [3.021, 3.514, 5.891], [2.344, 8.58, 14.568], [0.8, 4.905, 5.431], [5.378, 9.261, 15.963], [1.534, 10.695, 15.622], [4.603, 3.64, 12.259], [0.868, 6.426, 5.998], [4.67, 3.766, 13.857], [1.425, 3.586, 6.179], [3.498, 0.993, 8.521], [4.831, 1.484, 5.824], [4.603, 10.494, 7.891], [6.384, 0.226, 10.25], [6.742, 6.724, 6.807], [9.913, 8.779, 6.739], [4.023, 2.496, 8.123], [3.342, 0.798, 10.055], [3.044, 3.352, 11.929], [6.649, 0.459, 12.933], [9.898, 7.121, 11.678], [6.857, 8.356, 7.051], [3.04, 4.761, 9.732], [0.951, 4.949, 11.254], [9.68, 3.378, 9.877], [5.102, 4.916, 11.387], [1.055, 6.288, 7.617], [2.116, 3.941, 10.762], [8.154, 4.367, 13.751], [1.317, 7.613, 8.507], [2.932, 7.247, 13.825], [0.813, 2.128, 5.776], [0.048, 9.73, 11.531], [2.126, 0.716, 7.668], [4.401, 7.52, 13.048], [0.126, 2.186, 12.176], [6.137, 9.443, 6.055], [8.135, 1.806, 11.249], [1.388, 7.277, 10.059], [4.252, 8.192, 11.499], [8.27, 8.794, 10.358], [3.987, 7.063, 10.406], [5.452, 5.758, 7.178], [6.669, 1.237, 11.489], [3.242, 7.932, 6.386], [4.287, 6.706, 6.571], [5.89, 8.441, 11.273], [4.372, 2.923, 6.58], [5.309, 5.519, 8.784], [9.371, 8.683, 11.593], [9.424, 4.299, 14.787], [4.258, 5.104, 19.724], [9.13, 3.497, 19.185], [2.479, 3.831, 21.332], [4.229, 5.245, 21.817], [5.89, 9.237, 19.269], [0.581, 4.628, 15.992], [4.229, 10.492, 21.831], [5.983, 6.357, 21.537], [9.998, 6.441, 18.43], [9.478, 3.827, 21.336], [0.729, 5.242, 21.817], [2.493, 8.778, 19.294], [1.866, 3.803, 14.711], [2.479, 1.105, 21.535], [9.526, 9.41, 19.206], [4.228, 9.118, 23.303], [0.805, 0.987, 17.535], [7.725, 3.869, 23.29], [3.725, 4.35, 15.73], [2.55, 7.504, 17.605], [9.48, 2.576, 22.919], [2.478, 9.079, 21.347], [4.226, 3.873, 23.288], [0.73, 10.49, 21.831], [2.264, 4.642, 17.14], [4.838, 7.818, 16.332], [0.257, 2.562, 16.342], [1.381, 8.608, 16.402], [2.599, 0.844, 13.424], [7.731, 5.243, 21.821], [0.729, 6.677, 23.348], [0.246, 6.782, 16.53], [4.23, 1.434, 23.348], [5.976, 3.832, 21.333], [5.977, 9.08, 21.348], [5.576, 10.083, 17.404], [7.689, 10.176, 19.676], [0.73, 1.432, 23.349], [0.732, 3.871, 23.288], [7.404, 5.779, 13.772], [2.479, 7.824, 22.927], [0.636, 7.84, 19.294], [7.735, 6.676, 23.351], [9.479, 1.1, 21.54], [5.981, 1.105, 21.537], [10.289, 9.619, 17.277], [9.462, 1.046, 14.677], [5.136, 4.842, 17.106], [0.868, 10.313, 19.688], [9.48, 6.355, 21.533], [9.477, 9.076, 21.346], [4.229, 6.678, 23.347], [5.907, 4.222, 18.844], [7.728, 10.49, 21.833], [5.98, 2.58, 22.918], [0.523, 4.947, 19.638], [4.052, 1.184, 17.823], [9.715, 1.66, 18.597], [4.181, 2.302, 16.141], [2.48, 2.581, 22.917], [2.3, 2.017, 18.355], [2.478, 6.357, 21.532], [7.482, 3.051, 18.047], [4.526, 7.826, 19.01], [8.006, 10.394, 14.305], [7.73, 1.431, 23.353], [9.481, 7.823, 22.927], [0.729, 9.118, 23.303], [5.981, 7.826, 22.928], [4.266, 10.343, 19.678], [7.724, 9.117, 23.304], [8.541, 7.743, 18.644], [0.92, 1.926, 14.243], [8.434, 8.792, 12.97], [6.742, 8.887, 15.083], [4.091, 7.359, 17.564], [8.434, 2.556, 16.11], [2.55, 4.004, 19.153], [6.987, 0.961, 15.632], [9.636, 4.572, 17.552], [6.652, 7.56, 13.374], [5.384, 1.726, 14.431], [2.78, 10.303, 14.588], [4.821, 2.553, 18.921], [7.757, 5.008, 19.684], [3.189, 6.109, 14.882], [2.519, 9.995, 17.694], [1.866, 0.421, 11.472], [8.709, 4.1, 12.246], [1.883, 6.855, 12.663], [4.399, 10.225, 15.076]]}, "run_times": ["melt and quench of 2 cells with the learned potential PET-MAD, 64 runs (163 atoms): 2,660 to 5,688 s each on 4 vCPUs (AMD EPYC, Intel Xeon).", "r²SCAN relaxation, 128 runs (163 atoms): 134 to 571 s each on 16 vCPUs (AMD EPYC, Intel Xeon).", "HSE06 single point, 4 runs (163 atoms): 427 to 854 s each on 16 vCPUs (AMD EPYC, Intel Xeon)."]}